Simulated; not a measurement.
{"molecule": "HfHCl", "what": "How chlorohydridohafnium ionises, takes up an electron and breaks into ions, in the gas", "formula": "HClHf", "about": "Each species is calculated as one molecule in vacuum, in its lowest form found. Molecules are chosen to fill series, and some have never been made.", "series": ["The ions of MHCl, in the gas", "The ions of HfClX, in the gas", "The ions of HfHX, in the gas", "The ions of HfHₙCl, in the gas", "The ions of HfH₂₋ₙClₙ, in the gas", "The ions of HfHClₙ, in the gas", "Ions by the loss of H from MHCl, in the gas", "Ions by the loss of X from HfClX, in the gas", "Ions by the loss of H from HfHX, in the gas", "Ions by the loss of H from HfHₙCl, in the gas", "Ions by the loss of H from HfHClₙ, in the gas", "Ions by the loss of Cl from MHCl, in the gas", "Ions by the loss of Cl from HfClX, in the gas", "Ions by the loss of X from HfHX, in the gas", "Ions by the loss of Cl from HfHₙCl, in the gas", "Ions by the loss of Cl from HfHClₙ, in the gas"], "method": {"program": "PySCF 2.15.1, with density fitting. Our own code converges most of its orbitals, by direct minimisation, moves the atoms, and does some of its sums in a faster order.", "structures": "Relaxed in ωB97X-D3(BJ) and def2-TZVP (def2-SVP on C and H past 12 atoms), with core potentials beyond Kr, and with diffuse s and p functions for an anion. Differences of its forces gave the harmonic vibrations. Hirshfeld's charges and spins rest on spherical, spin-restricted Hartree–Fock atoms in their ground configurations, with fractional fillings.", "search": "A neutral's shapes, conformers and spins were searched with the learned potential OrbMol-v2, and then with DFT. Each ion was relaxed in its likely spins, first in def2-SVP, from the neutral's structure, from forms that the potential proposed and, with up to 8 atoms, from stretched and bent ones. It's the lowest form that any start reached, even if its bonds changed. Other isomers weren't searched for, and may lie lower.", "energies": "Differences of single points on those structures, with all electrons and scalar relativity (X2C), in x2c-TZVPPall with diffuse s, p and d functions (on H, x2c-TZVPall with a diffuse s). Each electronic state is the lowest found in ωB97X-D3(BJ), and the other methods start from it. Open shells are unrestricted, and so is a singlet where that was found to lower it. The main method is ωB97M-V, whose VV10 term is added after convergence, and B2GP-PLYP is a double hybrid. Each species has the spin that is lowest in ωB97M-V, unless all three other functionals put another lower. PBE0, and r²SCAN more so, tend to spread a hole or an extra electron too widely, which makes such ions too stable. An anion counts only if it holds its electron, in ωB97M-V and at its own structure, since the energy of one that doesn't depends on the basis.", "CCSD(T)": "On BHandHLYP's determinant of the same state, in x2c-QZVPPall with diffuse s to f functions (on H, x2c-TZVPPall with diffuse s and p). The empty orbitals are cut to the natural ones with fillings over about 10⁻⁴, and MP2 adds the rest. The valence is correlated, with the outer core of groups 1 to 12 and the filled d shell of groups 13 and 14. It isn't extrapolated to a complete basis.", "shared_terms": "Every method's value includes the same spin–orbit shift, from two-component X2C with Boettger's screening, in a split-valence basis, with 30% exact and 70% non-collinear Slater exchange, whose spin part is scaled where a transition metal's spin would otherwise change. In tests that scaling itself lowered a state by up to 0.14 eV (2% of an ionisation energy), and which states had it isn't recorded. The shift can also miss much of a degenerate level's lowering, which matters most in small radicals of heavy metals. Adiabatic values and thresholds are for 0 K, with the same unscaled zero-point energies. Vertical ones have none. An affinity is positive where the anion lies below the neutral.", "neutrals_whose_search_was_refined_in_PBE0-D3(BJ)_in_dft": ["HfCl", "HfH"]}, "checks_against_measurements": ["On 24 measured vertical ionisation energies of transition metals' compounds (d⁰ and d¹⁰ halides and oxides, metallocenes and two carbonyls), ωB97M-V is off by a mean of 0.22 eV (2.3%), which passes the limit of 5% that was set beforehand, as do its trends. It had no case like this one, so this counts as unchecked.", "On 23 measured adiabatic ionisation energies of transition metals' compounds (small oxides, carbonyls, Cp compounds and three monofluorides), ωB97M-V is off by a mean of 0.22 eV (2.9%), which passes the limit of 5% that was set beforehand, as do its trends. It had no case like this one, so this counts as unchecked.", "On 36 measured adiabatic electron affinities of transition metals' compounds (mostly oxides and carbonyls, with only two halides), ωB97M-V is off by a mean of 0.20 eV (9.8%), which passes the limit of 12% that was set beforehand, as do its trends. It had no case like this one, so this counts as unchecked.", "On 14 measured vertical detachment energies (two thirds of them of metal halides' closed-shell anions), ωB97M-V is off by a mean of 0.13 eV (2.7%), but that is too few to judge. It gave no value for 1 more. Its mean signed error is -2.0%, and its largest is 0.22 eV. Its differences between related molecules are 17% off, and 5 of the 5 that are clearly not zero have the right sign. The other methods' mean errors are PBE0-D3(BJ) 11.1% on 14, r²SCAN-D4 15.0% on 14, B2GP-PLYP-D3(BJ) 5.4% on 14, CCSD(T) 1.2% on 14.", "On 16 measured thresholds of dissociative ionisation (of halomethanes, three hydrides and three carbonyls), ωB97M-V is off by a mean of 0.25 eV (2.1%), which passes the limit of 3% that was set beforehand, as do its trends. It had no case like this one, so this counts as unchecked.", "Vertical affinities and the other thresholds have no check of their own."], "check_of_the_search": "120 of these molecules, of up to 25 atoms, were drawn at random and calculated again from other starts, with twice the search. Of 63 main-group ones, 59 kept their ionisation energies and adiabatic affinity within 0.05 eV (about 0.5% of an ionisation energy), and in 1 a value changed by over 0.2 eV or only one search found the ion. Of 57 with a transition metal, 54 kept their ionisation energies and adiabatic affinity within 0.05 eV (about 0.5% of an ionisation energy), and in none a value changed by over 0.2 eV or only one search found the ion.", "check_in_a_second_code": "Psi4 1.11 repeated ωB97M-V's single points for 56 small molecules drawn at random, from its own first guess and with no search for the electronic state. Of 99 adiabatic ionisation energies and affinities, 88 agree within 0.02 eV (about 0.2% of an ionisation energy, or 1% of an affinity), and 9 differ by over 0.1 eV. In 8 of those Psi4's total energies are the higher, as they would be if it stopped in a higher state. The median difference is 0.3 meV. ", "doubts": ["Some of these results are doubtful; see the notes after them."], "ionisation": {"vertical_ionisation_energy": {"eV": {"ωB97M-V": 7.68, "PBE0-D3(BJ)": 7.6, "r²SCAN-D4": 7.63, "B2GP-PLYP-D3(BJ)": 7.55, "CCSD(T)": 7.66}, "agreement": "They agree on its sign, and span 0.13 eV (2% of ωB97M-V's).", "of_which_eV": {"spin–orbit": 0.08}}, "adiabatic_ionisation_energy": {"eV": {"ωB97M-V": 7.27, "PBE0-D3(BJ)": 7.13, "r²SCAN-D4": 7.12, "B2GP-PLYP-D3(BJ)": 7.13, "CCSD(T)": 7.27}, "agreement": "They agree on its sign, and span 0.15 eV (2% of ωB97M-V's).", "of_which_eV": {"zero-point": 0.03, "spin–orbit": 0.06}}, "the_ion's_relaxation_from_the_neutral's_structure_in_ωB97M-V_eV": -0.41, "the_orbital_that_is_emptied_in_ωB97M-V": {"percent_on": {"Hf 6s": 47, "Hf 5d": 43, "beyond the free atoms' filled and partly filled shells": 7}, "rms_radius_Å": 1.7, "note": "One of the two states is a broken-symmetry singlet, which can make this orbital too local.", "without_that_electron_it_is_a": "doublet"}}, "attachment": {"vertical_electron_affinity": {"eV": {"ωB97M-V": 0.72, "PBE0-D3(BJ)": 0.79, "r²SCAN-D4": 0.8, "B2GP-PLYP-D3(BJ)": 0.75, "CCSD(T)": 0.82}, "agreement": "They agree on its sign, and span 0.10 eV (14% of ωB97M-V's).", "of_which_eV": {"spin–orbit": 0.01}}, "adiabatic_electron_affinity": {"eV": {"ωB97M-V": 0.94, "PBE0-D3(BJ)": 0.92, "r²SCAN-D4": 0.9, "B2GP-PLYP-D3(BJ)": 1.01, "CCSD(T)": 1.03}, "agreement": "They agree on its sign, and span 0.13 eV (14% of ωB97M-V's).", "of_which_eV": {"zero-point": 0.04, "spin–orbit": 0.04}}, "anion's_vertical_detachment_energy": {"eV": {"ωB97M-V": 1.1, "PBE0-D3(BJ)": 1.15, "r²SCAN-D4": 1.14, "B2GP-PLYP-D3(BJ)": 1.18, "CCSD(T)": 1.22}, "agreement": "They agree on its sign, and span 0.12 eV (11% of ωB97M-V's).", "of_which_eV": {"spin–orbit": 0.05}}, "the_ion's_relaxation_from_the_neutral's_structure_in_ωB97M-V_eV": -0.15, "the_extra_electron's_orbital_in_the_relaxed_anion_in_ωB97M-V": {"percent_on": {"Hf 5d": 90, "Hf 6s": 5, "beyond the free atoms' filled and partly filled shells": 5}, "rms_radius_Å": 1.6, "note": "One of the two states is a broken-symmetry singlet, which can make this orbital too local.", "without_that_electron_it_is_a": "singlet"}}, "breaking": {"a_threshold_is": "The least energy that an electron has to bring, for two parts at rest in their lowest forms. An ion can appear later than that, since no barrier or rate of breaking is calculated, and attachment happens only at the molecule's resonances, which aren't calculated either. A negative threshold means that the step gives out energy. To break a bond into neutrals or an ion pair, an electron usually has to excite the molecule first, which can take several eV more than the energy given. Only the breaks that are listed were calculated, and another, such as one within a ligand or the loss of H2 or HX, may need less.", "breaks": [{"parts": [{"species": "HfCl", "name": "hafnium monochloride", "spins": {"HfCl": "doublet", "HfCl⁺": "singlet", "HfCl⁻": "triplet"}, "in_ωB97M-V_eV": {"adiabatic ionisation energy": 6.98, "adiabatic electron affinity": 0.33}}, {"species": "H", "name": "hydrogen atom", "spins": {"H": "doublet", "H⁺": "singlet", "H⁻": "singlet"}, "in_ωB97M-V_eV": {"adiabatic ionisation energy": 13.45, "adiabatic electron affinity": 0.76}}], "thresholds": [{"bond dissociation energy at 0 K": "HfHCl → HfCl + H", "eV": {"ωB97M-V": 2.88, "PBE0-D3(BJ)": 2.87, "r²SCAN-D4": 3.01, "B2GP-PLYP-D3(BJ)": 2.78, "CCSD(T)": 2.81}, "agreement": "They agree on its sign, and span 0.23 eV (8% of ωB97M-V's).", "of_which_eV": {"zero-point": -0.12, "spin–orbit": -0.13}}, {"dissociative ionisation": "e⁻ + HfHCl → HfCl⁺ + H + 2 e⁻", "eV": {"ωB97M-V": 9.86, "PBE0-D3(BJ)": 9.78, "r²SCAN-D4": 9.84, "B2GP-PLYP-D3(BJ)": 9.75, "CCSD(T)": 9.89}, "agreement": "They agree on its sign, and span 0.14 eV (1% of ωB97M-V's).", "of_which_eV": {"zero-point": -0.12, "spin–orbit": -0.02}, "dissociation_energy_of_HfHCl⁺_into_these_in_ωB97M-V_eV": 2.59}, {"dissociative ionisation": "e⁻ + HfHCl → HfCl + H⁺ + 2 e⁻", "eV": {"ωB97M-V": 16.33, "PBE0-D3(BJ)": 16.5, "r²SCAN-D4": 16.62, "B2GP-PLYP-D3(BJ)": 16.35, "CCSD(T)": 16.41}, "agreement": "They agree on its sign, and span 0.29 eV (2% of ωB97M-V's).", "of_which_eV": {"zero-point": -0.12, "spin–orbit": -0.13}, "dissociation_energy_of_HfHCl⁺_into_these_in_ωB97M-V_eV": 9.06}, {"dissociative attachment": "e⁻ + HfHCl → HfCl⁻ + H", "eV": {"ωB97M-V": 2.55, "PBE0-D3(BJ)": 2.36, "r²SCAN-D4": 2.42, "B2GP-PLYP-D3(BJ)": 2.42, "CCSD(T)": 2.43}, "agreement": "They agree on its sign, and span 0.19 eV (7% of ωB97M-V's).", "of_which_eV": {"zero-point": -0.13, "spin–orbit": 0.02}, "dissociation_energy_of_HfHCl⁻_into_these_in_ωB97M-V_eV": 3.49}, {"dissociative attachment": "e⁻ + HfHCl → HfCl + H⁻", "eV": {"ωB97M-V": 2.11, "PBE0-D3(BJ)": 2.28, "r²SCAN-D4": 2.33, "B2GP-PLYP-D3(BJ)": 2.27, "CCSD(T)": 2.09}, "agreement": "They agree on its sign, and span 0.24 eV (11% of ωB97M-V's).", "of_which_eV": {"zero-point": -0.12, "spin–orbit": -0.13}, "dissociation_energy_of_HfHCl⁻_into_these_in_ωB97M-V_eV": 3.05}, {"ion pair": "e⁻ + HfHCl → HfCl⁺ + H⁻ + e⁻", "eV": {"ωB97M-V": 9.1, "PBE0-D3(BJ)": 9.2, "r²SCAN-D4": 9.16, "B2GP-PLYP-D3(BJ)": 9.24, "CCSD(T)": 9.17}, "agreement": "They agree on its sign, and span 0.14 eV (2% of ωB97M-V's).", "of_which_eV": {"zero-point": -0.12, "spin–orbit": -0.02}}]}, {"parts": [{"species": "HfH", "name": "hafnium monohydride", "spins": {"HfH": "doublet", "HfH⁺": "singlet", "HfH⁻": "triplet"}, "in_ωB97M-V_eV": {"adiabatic ionisation energy": 6.77, "adiabatic electron affinity": 0.22}}, {"species": "Cl", "name": "chlorine atom", "spins": {"Cl": "doublet", "Cl⁺": "triplet", "Cl⁻": "singlet"}, "in_ωB97M-V_eV": {"adiabatic ionisation energy": 12.99, "adiabatic electron affinity": 3.59}}], "thresholds": [{"bond dissociation energy at 0 K": "HfHCl → HfH + Cl", "eV": {"ωB97M-V": 5.19, "PBE0-D3(BJ)": 5.25, "r²SCAN-D4": 5.32, "B2GP-PLYP-D3(BJ)": 5.21, "CCSD(T)": 5.12}, "agreement": "They agree on its sign, and span 0.20 eV (4% of ωB97M-V's).", "of_which_eV": {"zero-point": -0.04, "spin–orbit": -0.2}}, {"dissociative ionisation": "e⁻ + HfHCl → HfH⁺ + Cl + 2 e⁻", "eV": {"ωB97M-V": 11.97, "PBE0-D3(BJ)": 12.0, "r²SCAN-D4": 12.1, "B2GP-PLYP-D3(BJ)": 11.96, "CCSD(T)": 11.98}, "agreement": "They agree on its sign, and span 0.14 eV (1% of ωB97M-V's).", "of_which_eV": {"zero-point": -0.03, "spin–orbit": -0.1}, "dissociation_energy_of_HfHCl⁺_into_these_in_ωB97M-V_eV": 4.69}, {"dissociative ionisation": "e⁻ + HfHCl → HfH + Cl⁺ + 2 e⁻", "eV": {"ωB97M-V": 18.18, "PBE0-D3(BJ)": 18.23, "r²SCAN-D4": 18.35, "B2GP-PLYP-D3(BJ)": 18.1, "CCSD(T)": 18.02}, "agreement": "They agree on its sign, and span 0.33 eV (2% of ωB97M-V's).", "of_which_eV": {"zero-point": -0.04, "spin–orbit": -0.18}, "dissociation_energy_of_HfHCl⁺_into_these_in_ωB97M-V_eV": 10.91}, {"dissociative attachment": "e⁻ + HfHCl → HfH⁻ + Cl", "eV": {"ωB97M-V": 4.98, "PBE0-D3(BJ)": 4.8, "r²SCAN-D4": 4.81, "B2GP-PLYP-D3(BJ)": 4.98, "CCSD(T)": 4.82}, "agreement": "They agree on its sign, and span 0.18 eV (4% of ωB97M-V's).", "of_which_eV": {"zero-point": -0.07, "spin–orbit": -0.21}, "dissociation_energy_of_HfHCl⁻_into_these_in_ωB97M-V_eV": 5.92}, {"dissociative attachment": "e⁻ + HfHCl → HfH + Cl⁻", "eV": {"ωB97M-V": 1.61, "PBE0-D3(BJ)": 1.73, "r²SCAN-D4": 1.75, "B2GP-PLYP-D3(BJ)": 1.7, "CCSD(T)": 1.6}, "agreement": "They agree on its sign, and span 0.15 eV (9% of ωB97M-V's).", "of_which_eV": {"zero-point": -0.04, "spin–orbit": -0.16}, "dissociation_energy_of_HfHCl⁻_into_these_in_ωB97M-V_eV": 2.55}, {"ion pair": "e⁻ + HfHCl → HfH⁺ + Cl⁻ + e⁻", "eV": {"ωB97M-V": 8.38, "PBE0-D3(BJ)": 8.48, "r²SCAN-D4": 8.53, "B2GP-PLYP-D3(BJ)": 8.45, "CCSD(T)": 8.46}, "agreement": "They agree on its sign, and span 0.15 eV (2% of ωB97M-V's).", "of_which_eV": {"zero-point": -0.03, "spin–orbit": -0.06}}]}], "notes": ["In ωB97M-V the lowest dissociative ionisation here is e⁻ + HfHCl → HfCl⁺ + H + 2 e⁻, at 9.86 eV. It's the lowest in the other methods too.", "In ωB97M-V the lowest dissociative attachment here is e⁻ + HfHCl → HfH + Cl⁻, at 1.61 eV. It's the lowest in the other methods too."]}, "structures": [{"species": "HfHCl", "spin": "singlet", "⟨S²⟩_in_ωB97M-V": 0.26, "spins_relaxed": ["singlet", "triplet"], "electronic_energies_of_other_low_spins_over_this_one_eV": {"triplet": {"ωB97M-V": 0.41, "PBE0-D3(BJ)": 0.2, "r²SCAN-D4": 0.14, "B2GP-PLYP-D3(BJ)": 0.27}}, "starts_relaxed": {"by the learned potential": 18, "by DFT": 10}, "in_ωB97X-D3(BJ)": {"parts": [{"part": "Hf", "count": 1, "Hirshfeld_charge_e": 0.42, "Hirshfeld_spin": 0.0}, {"part": "H", "count": 1, "distances_Å": {"Hf–H": 1.851}, "Hirshfeld_charge_e": -0.2, "Hirshfeld_spin": 0.0}, {"part": "Cl", "count": 1, "distances_Å": {"Hf–Cl": 2.322}, "Hirshfeld_charge_e": -0.22, "Hirshfeld_spin": 0.0}], "angles_degrees": {"Cl–Hf–H": [135]}, "zero_point_energy_eV": 0.148, "harmonic_wavenumbers_cm⁻¹": "304 386 1700", "atoms_Å": "Hf 0.000 0.000 0.000; H -1.726 -0.172 0.646; Cl 1.353 -1.276 -1.392"}}, {"species": "HfHCl⁺", "spin": "doublet", "⟨S²⟩_in_ωB97M-V": 0.75, "starts_relaxed": {"by the learned potential": 20, "by DFT": 8}, "in_ωB97X-D3(BJ)": {"parts": [{"part": "Hf", "count": 1, "Hirshfeld_charge_e": 1.11, "Hirshfeld_spin": 0.98}, {"part": "H", "count": 1, "distances_Å": {"Hf–H": 1.788}, "Hirshfeld_charge_e": -0.1, "Hirshfeld_spin": 0.01}, {"part": "Cl", "count": 1, "distances_Å": {"Hf–Cl": 2.226}, "Hirshfeld_charge_e": -0.01, "Hirshfeld_spin": 0.01}], "angles_degrees": {"Cl–Hf–H": [103]}, "zero_point_energy_eV": 0.175, "harmonic_wavenumbers_cm⁻¹": "433 489 1898", "atoms_Å": "Hf 0.000 0.000 0.000; H -1.677 -0.512 0.348; Cl 0.729 -1.612 -1.351"}}, {"species": "HfHCl⁻", "spin": "doublet", "⟨S²⟩_in_ωB97M-V": 0.76, "spins_relaxed": ["doublet", "quartet"], "starts_relaxed": {"by the learned potential": 40, "by DFT": 10}, "in_ωB97X-D3(BJ)": {"parts": [{"part": "Hf", "count": 1, "Hirshfeld_charge_e": -0.31, "Hirshfeld_spin": 0.99}, {"part": "H", "count": 1, "distances_Å": {"Hf–H": 1.958}, "Hirshfeld_charge_e": -0.29, "Hirshfeld_spin": 0.0}, {"part": "Cl", "count": 1, "distances_Å": {"Hf–Cl": 2.433}, "Hirshfeld_charge_e": -0.4, "Hirshfeld_spin": 0.01}], "angles_degrees": {"Cl–Hf–H": [176]}, "zero_point_energy_eV": 0.108, "harmonic_wavenumbers_cm⁻¹": "40 300 1410", "atoms_Å": "Hf 0.000 0.000 0.000; H -1.730 0.065 0.915; Cl 2.217 0.005 -1.003"}}], "notes_on_the_results": {"doubts": ["In ωB97M-V, HfHCl is a mixture of spins (⟨S²⟩ is 0.26, against 0.00 for a pure singlet), and no energy is corrected for that.", "In the reference determinant of B2GP-PLYP-D3(BJ), HfCl is a mixture of spins (⟨S²⟩ is 0.90, against 0.75 for a pure doublet), which makes B2GP-PLYP-D3(BJ) less sure.", "In ωB97M-V, HfCl⁺ is a mixture of spins (⟨S²⟩ is 0.39, against 0.00 for a pure singlet), and no energy is corrected for that.", "In ωB97M-V, HfH⁺ is a mixture of spins (⟨S²⟩ is 0.50, against 0.00 for a pure singlet), and no energy is corrected for that.", "In the reference determinant of B2GP-PLYP-D3(BJ), HfHCl⁻ at the neutral's structure is a mixture of spins (⟨S²⟩ is 0.94, against 0.75 for a pure doublet), which makes B2GP-PLYP-D3(BJ) less sure.", "In ωB97M-V, HfHCl at the anion's structure is a mixture of spins (⟨S²⟩ is 0.33, against 0.00 for a pure singlet), and no energy is corrected for that."]}, "run_times": ["search over shapes, conformers and spins, with the learned potential OrbMol-v2 (3 atoms): 10 s on 4 vCPUs (Intel Xeon).", "ωB97X-D3(BJ) relaxations of a neutral species, with its vibrations, and its single points in four functionals and with spin–orbit coupling, and its ions at that structure, its Hartree–Fock orbitals and its dipole in small fields, in PySCF, 5 runs (1 to 3 atoms): 6 to 446 s each on 4 vCPUs (AMD EPYC).", "CCSD(T) in a quadruple-zeta basis, in PySCF, 15 runs (1 to 3 atoms): 4 to 425 s each on 4 vCPUs (AMD EPYC, Intel Xeon).", "search over the ions' shapes, conformers and spins, with the learned potential OrbMol-v2 (3 atoms): 16 s on 4 vCPUs (AMD EPYC).", "ωB97X-D3(BJ) relaxations of a cation, with its vibrations, and its single points in four functionals and with spin–orbit coupling, in PySCF, 5 runs (1 to 3 atoms): 4 to 208 s each on 4 vCPUs (AMD EPYC).", "ωB97X-D3(BJ) relaxations of an anion, with its vibrations, and its single points in four functionals and with spin–orbit coupling, in PySCF, 5 runs (1 to 3 atoms): 4 to 401 s each on 4 vCPUs (AMD EPYC, Intel Xeon).", "a repeat of two charges' ωB97M-V single points, for the orbital between them, in PySCF, 3 runs (3 atoms): 31 to 39 s each on 4 vCPUs (AMD EPYC)."]}